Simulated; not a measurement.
{"film": "amorphous In–Ga oxide (In:Ga = 1:1)", "defect": "one H in an oxygen vacancy", "series": "Single H atoms in oxygen vacancies in amorphous In–Ga oxide (In:Ga = 1:1), from site to site", "method": "Plane-wave PAW DFT in our DFT code, at the one k-point (¼, ¼, ¼) and at the film's own fixed lattice. r²SCAN found the structures, with the middle of a smooth cutoff at 330 eV in the searches and then at 540 eV. HSE06, DD-PBE0 and HISS are single points at those structures, at 510 eV. DD-PBE0 has 1/ε∞ = 0.275 of exact exchange, by the film's calculated ε∞, and HISS is a double range-separated hybrid. An even number of electrons was relaxed without spin, and then tested for a lower magnetic state in r²SCAN, but in the hybrids only at saddles with a narrow gap. \"HSE06, relaxed\" is no single point, but has each structure converged again in HSE06. At each charge DFT relaxed starting structures about the site, and for a full shell that stayed there a learned potential proposed more. The lowest form at the site was taken, which needn't be the lowest in the cell. Where hops were searched, it then settled, step by step, into any lower minimum that it reaches with its electrons kept, either over less than 0.2 eV or, if that minimum is no hop away, by a way no higher than its lowest hop. Values are for the settled form unless they say otherwise. Only forms with the H on metal were searched, and a hydroxyl beside trapped electrons may lie lower. Further electrons count as the defect's if a metal within 4.2 Å of the H has a good share of them, so their trap may be a new bond beside it. Some starts at −1 moved metals or an O by 1 to 3 Å to make room for one, and how fast such a form arises is unknown. The learned potential followed up only the first round of those starts, and only where that gave a new or lower form. A formation energy has the Fermi level at the conduction edge, counts O from ½O₂ and H from ½H₂ at rest, and has Kumagai and Oba's correction for a charge's images. A level (q/q′) is the Fermi level at which those charges tie. Levels are counted from the same method's conduction edge in the perfect cell, with its atoms at rest, so a negative one is in the gap and a positive one in the band. That edge is at Γ, from a 2×2×2 mesh. Electrons that spread over more than a quarter of the atoms are the band's, and give no value. Atoms' shares and charges, lengths and harmonic wavenumbers are r²SCAN's. A free energy adds the ideal gas and three modes for each atom that comes or goes, and no other change in the film's vibrations or edges. To see whether the glass itself had relaxed, each full shell's form was undone, with any missing O put back in the best of up to 25 holes. A form one hop away wasn't, and may include such a gain. It's the end of one of the lowest few hops, and others may end lower. In, Ga and Zn count as bonded to O within 2.65, 2.35 and 2.5 Å, and to H within 2.45, 2.2 and 2.25. A bond to O is broken or made if it passes that by 0.15 Å on both sides. Coordinates are in Å from the O, the vacant site, the H or the middle of two H.", "film's_making": "The film is modelled by 8 cubic, periodic and stoichiometric cells of 180 atoms, with no surface and no hydrogen of their own. A learned potential cooled each from a melt, at 10 K/ps from 1,900 to 700 K, at no pressure. r²SCAN relaxed the cells to zero pressure, though a cube keeps a shear stress of about 1 GPa, and aged them: it put a vacancy (neutral, and +2) or a proton at each O, or a hydride beside each metal atom, relaxed, undid that and relaxed again, and kept any form that was over 0.04 eV lower with no O–O or metal–metal bond. A wider search can still find lower ones. A sputtered or ALD film isn't made so, and its structure may differ.", "known_errors": "At 34 sites r²SCAN's search was repeated with twice the effort and another seed. Of their 60 forms, 49 kept their energy within 0.05 eV. Seven came out lower, by up to 0.4 eV (about 30% of r²SCAN's gap), and four higher, by up to 0.75. Forms in five compositions were relaxed again in cells eight times as large, in r²SCAN at the lower cutoff and with no new search. Some bare vacancies then gave their electrons to the band, and fell by 0.4 to 1.5 eV (30% of r²SCAN's gap or more), so the small cell can hold forms that a film wouldn't. They were all three neutral ones whose filled level lay within 0.3 eV of the conduction edge, three of 13 from there to 0.7, and seven of nine at +1 within 0.6, but none of 13 deeper forms. With electrons kept at the defect, 39 levels moved by 0.05 eV (root mean square; 4% of that gap), and 81 formation energies by 0.06, but 20 others, in which more than five atoms move over 0.5 Å, by 0.18 (15%). At the same structures, 16 r²SCAN levels differed in VASP by 0.04 eV, and 40 formation energies by 0.07 (root mean squares; 3 and 5% of the gap). From each method's conduction edge, 29 levels lay on average 0.57 eV higher in r²SCAN than in the RPA with G₀W₀'s edge, and 0.40 higher in HSE06 (19 and 14% of G₀W₀'s gap). DD-PBE0's and HISS's differed from the RPA's by 2 and 5% of it (root mean squares), though their gaps are 17% wider. Those tests were made before starts that rearrange the film were added at −1. With about twice the starts, that form's energy then stayed within 0.05 eV at 11 of 16 sites, fell at two, by up to 0.7 eV (about half of r²SCAN's gap), and rose at three, by up to 0.5. In cells eight times as large, 20 forms with two electrons trapped beside one H were relaxed again too. Five of the nine whose filled level lay over r²SCAN's conduction edge or within 0.3 eV of it gave them to the band, but none of 11 deeper ones. With their electrons kept, their levels moved by 0.05 eV (root mean square; 3% of r²SCAN's gap). ", "lab_check": "We found no measured thermodynamic level or formation energy of this defect in an amorphous film, so those and their trends with composition are unchecked. In crystalline ZnO, r²SCAN makes H on an O site a shallow donor, as is observed. Five of hydrogen's harmonic wavenumbers in crystalline ZnO and In₂O₃ were 5.3% from measured ones in r²SCAN (root mean square, with the stretches' anharmonicity taken out), which just misses our bar of 5%. This defect's two were 8% low and 5% high. HSE06's gap of amorphous InGaZnO₄ is 21% under measured ones, and DD-PBE0's and HISS's are 8 to 9% over.", "cell": {"atoms": "In36 Ga36 O108", "side_Å": 13.31, "film's_density_g/cm³": 6.02}, "site": "cell 4, site 163 (In3), an O that was chosen at random, apart from its cell's others", "that_O_in_the_perfect_film": {"its_metals_(and_how_many_O_each_has)": "In at 2.05 Å (5 O), In at 2.06 Å (5 O), In at 2.09 Å (5 O)", "Bader_charge_e": -1.26, "electron's_potential_energy_over_the_mean_at_O_eV": 0.25, "atoms_within_3.5_Å_xyz": "O 0.00 0.00 0.00; In -1.06 -1.75 0.00; In -0.34 1.48 -1.40; In -0.20 1.03 1.81; O -1.51 2.23 0.37; O 2.01 0.62 1.88; O 0.34 -2.43 -1.41; O 1.24 0.43 -2.55; O -2.87 -0.92 0.60; Ga 1.38 -1.37 -2.49; O -1.32 -0.38 2.91; O -2.35 0.98 -2.02; O -0.52 -2.92 1.60"}, "cell's_gap_eV": {"r²SCAN": 1.42, "HSE06": 2.5, "DD-PBE0": 3.45, "HISS": 3.5, "HSE06, relaxed": 2.54}, "calculated_static_permittivity_in_the_correction": 12.9, "charges": [{"charge": "+1", "starting_structures": "24, of which 1 went to another place or bonding", "hydrogen_is": "H on metal", "hydrogen": [{"nearest_O_Å": 2.567, "its_metals": "In at 1.87 Å (4 O), In at 1.96 Å (4 O)", "Bader_charge_e": -0.45}], "from_the_chosen_site_Å": 0.27, "film's_change": {"furthest_move": "O by 0.42 Å", "bonds_made": "1 In–O"}, "atoms_within_3.5_Å_xyz": "H 0.00 0.00 0.00; In -0.83 -1.67 0.18; In -0.11 1.53 -1.22; O -1.15 2.22 0.57; In -0.16 1.28 2.25; O 1.94 0.65 1.74; O 0.57 -2.33 -1.22; O 1.46 0.49 -2.31; O -2.65 -0.87 0.74; O -2.11 1.03 -1.84; Ga 1.62 -1.33 -2.36; O -1.11 -0.37 3.04; O -0.29 -2.84 1.75; In -3.28 0.98 0.11", "H's_wavenumbers_cm⁻¹": [1450, 782, 728], "formation_energy_eV": {"r²SCAN": 3.09, "HSE06": 3.17, "DD-PBE0": 3.6, "HISS": 3.87, "HSE06, relaxed": 3.2}, "of_which_the_images'_correction_in_r²SCAN_eV": 0.11, "a_lower_form_one_hop_away": {"hop": "from H on metal to a hydroxyl", "barrier_in_r²SCAN_eV": 0.85, "formation_energy_eV": {"r²SCAN": 2.55, "HSE06": 2.55, "DD-PBE0": 3.0, "HISS": 3.37, "HSE06, relaxed": 2.56}}, "to_add_for_a_free_energy_eV": {"for its O, against 0.2 bar of O₂": {"100 °C": -0.4}, "for its H, against 0.05 bar of H₂": {"100 °C": 0.3, "250 °C": 0.42}, "note": "Those two gases can't be in equilibrium together. In H₂, water sets a far lower potential for O, which wasn't calculated."}}, {"charge": "0", "starting_structures": "7, of which 4 gave electrons to the conduction band", "hydrogen_is": "H on metal", "hydrogen": [{"nearest_O_Å": 2.699, "its_metals": "In at 1.85 Å (4 O), In at 1.94 Å (4 O)", "Bader_charge_e": -0.43}], "trapped_electrons": {"of_the_highest_filled_level": "In with 4 O has 37% (and gains 0.47 e)"}, "from_the_chosen_site_Å": 0.19, "film's_change": {"furthest_move": "In by 1.44 Å", "move_over_0.5_Å": "1 In", "bonds_broken": "1 In–O"}, "trapped_electrons'_Kohn–Sham_level_eV": {"r²SCAN": 0.01, "HSE06": -0.42, "DD-PBE0": -1.24, "HISS": -0.89, "HSE06, relaxed": -0.6}, "formation_energy_eV": {"r²SCAN": 4.36, "HSE06": 4.27, "DD-PBE0": 4.33, "HISS": 4.71, "HSE06, relaxed": 4.25}}, {"charge": "−1", "starting_structures": "72, of which 42 gave electrons to the conduction band, 2 trapped their charge elsewhere in the film and 2 went to another place or bonding", "hydrogen_is": "H on metal", "hydrogen": [{"nearest_O_Å": 2.335, "its_metals": "In at 1.73 Å (4 O)", "Bader_charge_e": -0.36}], "trapped_electrons": {"of_the_highest_filled_level": "In with 3 O has 21% (and gains 0.68 e), In with 4 O has 13% (and gains 0.45 e)", "closest_of_those_metals": "In–In at 2.75 Å, against 3.43 in the perfect film"}, "from_the_chosen_site_Å": 2.48, "film's_change": {"furthest_move": "O by 0.97 Å", "move_over_0.5_Å": "1 O and 1 In", "bonds_broken": "1 In–O"}, "atoms_within_3.5_Å_xyz": "H 0.00 0.00 0.00; In -1.34 -0.55 -0.94; O 1.79 1.33 0.70; Ga 1.47 0.29 2.15; O 1.08 -1.49 2.00; In -1.17 -1.23 2.13; O 0.14 -1.80 -2.07; O -2.65 -0.03 0.94; Ga 2.40 1.20 -0.97; O -1.25 0.91 -2.45; O -0.26 0.47 2.91; Ga -0.43 2.43 -1.89; O -1.12 2.92 -0.23; O 1.42 2.41 -2.03; O 2.65 -0.18 -2.26", "H's_wavenumbers_cm⁻¹": [1788, 622, 494], "trapped_electrons'_Kohn–Sham_level_eV": {"r²SCAN": -0.52, "HSE06": -1.13, "DD-PBE0": -1.98, "HISS": -1.69, "HSE06, relaxed": -1.15}, "formation_energy_eV": {"r²SCAN": 4.64, "HSE06": 4.19, "DD-PBE0": 3.83, "HISS": 4.15, "HSE06, relaxed": 4.15}, "of_which_the_images'_correction_in_r²SCAN_eV": 0.1, "to_add_for_a_free_energy_eV": {"for its O, against 0.2 bar of O₂": {"100 °C": -0.4}, "for its H, against 0.05 bar of H₂": {"100 °C": 0.29}, "note": "Those two gases can't be in equilibrium together. In H₂, water sets a far lower potential for O, which wasn't calculated."}}], "level_(+1/−1)_from_the_conduction_edge_eV": {"r²SCAN": 0.77, "HSE06": 0.51, "DD-PBE0": 0.11, "HISS": 0.14, "HSE06, relaxed": 0.48}, "that_level_with_the_lower_forms_one_hop_away_eV": {"r²SCAN": 1.04, "HSE06": 0.82, "DD-PBE0": 0.41, "HISS": 0.39, "HSE06, relaxed": 0.8}, "stable_charge_at_the_conduction_edge,_before_any_hop": {"r²SCAN": "+1", "HSE06": "+1", "DD-PBE0": "+1", "HISS": "+1", "HSE06, relaxed": "+1"}, "those_methods_agree_on_it": true, "formation_energy_of_this_site's_vacancy_with_no_H,_before_any_settling_elsewhere,_by_charge_eV": {"+2": {"r²SCAN": 3.87, "HSE06": 4.25, "DD-PBE0": 5.15, "HISS": 5.63, "HSE06, relaxed": 4.3}, "0": {"r²SCAN": 3.22, "HSE06": 3.03, "DD-PBE0": 3.09, "HISS": 3.51, "HSE06, relaxed": 3.02}}, "energy_of_filling_it_from_H₂,_for_each_H,_with_electrons_at_the_conduction_edge_eV": {"from charge 0 to +1": {"r²SCAN": -0.13, "HSE06": 0.14, "DD-PBE0": 0.51, "HISS": 0.37, "HSE06, relaxed": 0.17}, "from charge +2 to +1": {"r²SCAN": -0.77, "HSE06": -1.08, "DD-PBE0": -1.54, "HISS": -1.76, "HSE06, relaxed": -1.1}}, "notes": ["At charge 0, in r²SCAN and HSE06, the highest filled level lies over the conduction edge or within 0.6 eV of it, so in a larger cell the band may take its electrons.", "At charge −1, a start whose charge was trapped further off, and so doesn't count as this defect's, lay 0.5 eV lower in the search.", "At charge −1, a start in which the vacancy or its H went to another place or bonding lay 0.8 eV lower in the search."], "note_on_the_runs": "A run of rough relaxations has up to four, with the time of all and the steps of the longest.", "run_times": ["rough r²SCAN relaxations of a search, in our DFT code, 12 runs (180 atoms): 66 to 497 s each on 8 vCPUs (AMD EPYC).", "relaxations with a learned potential, and not DFT, 2 runs (180 atoms): 5 to 8 s each on one shared H100.", "rough r²SCAN relaxations of a search, in our DFT code, 25 runs (180 atoms): 175 to 2,542 s each on 4 vCPUs (AMD EPYC, Intel Xeon).", "r²SCAN relaxation and single point, in our DFT code, 3 runs (180 atoms): 384 to 510 s each on 8 vCPUs (AMD EPYC, Intel Xeon).", "single points in HSE06, DD-PBE0, HISS, with the search for lower states, in our DFT code, 2 runs (180 atoms): 39 to 58 s each on one H200.", "HSE06 relaxation and single point, in our DFT code, 2 runs (180 atoms): 21 to 25 s each on one H200.", "r²SCAN force constants by finite differences, in our DFT code, 3 runs (180 atoms): 251 to 368 s each on 8 vCPUs (AMD EPYC).", "single points in HSE06, DD-PBE0, HISS, with the search for lower states, in our DFT code, 2 runs (180 atoms): 51 to 107 s each on one H100.", "HSE06 relaxation and single point, in our DFT code, 2 runs (180 atoms): 29 to 57 s each on one H100.", "the molecule O₂ in each method, in our DFT code (2 atoms): 256 s on 8 vCPUs (AMD EPYC).", "the molecule H₂ in each method, in our DFT code (2 atoms): 149 s on 8 vCPUs (AMD EPYC).", "rough r²SCAN relaxations of a search, in our DFT code (180 atoms): 12 s on one H200.", "r²SCAN relaxation and single point, in our DFT code (180 atoms): 20 s on one H200.", "single points in r²SCAN, HSE06, DD-PBE0, HISS, with the search for lower states, in our DFT code (180 atoms): 140 s on one H200.", "single points in HSE06, with the search for lower states, in our DFT code (180 atoms): 45 s on one H200."]}